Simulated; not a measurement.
{"material": "amorphous SiO₂/largely crystalline HfO₂ with an oxide layer of 50% Mg and 50% Nb", "family": "dipole layers between amorphous silica and largely crystalline hafnia", "design": {"dopant": "Nb", "codopant": "Mg", "share": 50}, "added_cations_1e14_per_cm2": {"Mg": 3.63, "Nb": 3.63}, "method": "Learned potentials made this structure. NEP89 quenched the two films, and PET-MAD relaxed them, and then, with every mass set to 25 u, melted the middle of the stack at 5000 K, held it at 3200 K for 4.5 ps, cooled it to 1400 K in 9 ps and then to 100 K, and relaxed it. r²SCAN at 500 eV (PAW, Γ point, dipole correction) then relaxed it for up to 12 steps, towards 0.12 eV/Å. Atoms tagged 0 stayed where the potentials put them, and those tagged 2 moved as one body. The undoped stacks' and crystalline oxides' values were calculated beforehand in the DFT code, with the same PAW files. A threshold shift is the vacuum step of a blank, which is the same stack with a layer of HfO₂, less this stack's.", "check_against_measurements": "This method missed its check: for six elements, differences between mean shifts were 0.32 V off, where 0.25 was allowed and predicting no change gives 0.44. That supports a large change's direction, and not its size. The other quantities are unchecked. No measured shift was compared for Nb.", "limits": "There is no silicon channel, gate metal or fixed charge, and the layer was put at the interface by hand. The potentials have no explicit long-range electrostatics. PET-MAD's energies favour large dipoles more than r²SCAN's do, so it probably exaggerates differences between layers. The slab's free faces can set its gap. The melt's height is fixed by an assumed volume for each oxide, which the added thickness mostly repeats.", "note": "This is one small glass. Its step scatters from glass to glass by 0.6 to 1.2 V, depending on the layer, so only the mean of many is a prediction. A state's shares are as the DFT code divides it among the atoms, and another division would give other shares.", "zero_of_the_shifts": "The blank only adds HfO₂ to HfO₂, which should shift nothing, yet its vacuum step lies 0.26 ± 0.05 V from that of the stack with no layer, for an unknown cause. So the zero of these shifts is unsure by about that much, and those from the blank were mostly more negative than the measured ones. This layer's mean shift is negative from the blank and positive from the stack with no layer, so the calculation doesn't show which way it moves a threshold.", "threshold_shift_of_all_cells_V": {"mean": -0.062, "standard_error": 0.082, "cells": 128, "mean_from_the_stack_with_no_layer": 0.203}, "r2SCAN": {"vacuum_step_hafnia_less_silica_eV": -1.706, "slab_gap_eV": 3.384, "highest_filled_state_shares": {"O": 0.95, "Si": 0.01, "Hf": 0.01, "Mg": 0.02, "Nb": 0.0}, "lowest_empty_state_shares": {"O": 0.32, "Si": 0.0, "Hf": 0.09, "Mg": 0.0, "Nb": 0.59}, "threshold_shift_V": 0.113, "largest_force_left_eV_per_angstrom": 0.118, "dopants": {"Mg": {"effective_coordination_number": 4.15, "oxygen_bond_angstrom": 2.024, "share_of_its_oxygens_on_Si": 0.2, "share_of_its_oxygens_on_Hf": 0.93}, "Nb": {"effective_coordination_number": 4.65, "oxygen_bond_angstrom": 1.938, "share_of_its_oxygens_on_Si": 0.06, "share_of_its_oxygens_on_Hf": 0.83}}, "Si_O_Si_bridges": 45, "oxygens_on_one_Si": 6, "O_O_bonds": 0}, "structure_from_the_learned_potentials": {"cell_angstrom": [10.5, 10.5, 29.0], "elements": "O O O Si O Si O Si O O O Si Si O Si O Si O O Si O O O Si Si O O O Si Si O Si O Si O Si O Si O Si O O Si O Si O O O O Si O O O O O O O O O O Si O Si O Si O O O O O Si O O O O O Hf O Hf Hf Hf Hf O O O O Hf O O Hf O O Hf O O Hf O O Hf O O O Hf O O O O Hf O Hf Hf O O O Hf O Hf O Hf O Hf O O Hf O O O O O O O O O O Hf Hf O Hf O Hf O O Hf O O Mg O Nb Nb Mg O O O O O O O O O O Mg Mg Nb O O Nb", "tags": "0001011001011100000101101101110001101010100110110100101011000011010100011111211122112121222222122211211121212212221112121112222121121121221221121111111111111111111111", "positions_angstrom": [[5.747, 2.725, 7.752], [1.735, 3.892, 5.783], [0.318, 4.396, 7.93], [6.217, 3.093, 9.276], [6.294, 5.914, 7.612], [4.993, 6.273, 12.641], [2.351, 4.133, 9.807], [0.259, 4.372, 6.302], [9.318, 0.576, 5.521], [8.684, 4.81, 12.345], [5.131, 6.697, 5.516], [9.739, 8.379, 11.395], [1.027, 4.912, 9.309], [3.168, 3.049, 11.98], [8.843, 1.992, 6.182], [10.344, 5.91, 5.899], [7.461, 5.685, 8.714], [9.013, 8.357, 6.161], [1.593, 8.544, 7.885], [6.669, 7.9, 10.721], [6.5, 4.325, 5.561], [5.718, 8.879, 9.823], [10.143, 9.714, 12.204], [5.953, 2.95, 6.163], [1.58, 7.971, 9.367], [5.751, 7.564, 12.017], [3.918, 0.04, 8.748], [10.411, 4.92, 10.488], [10.174, 5.362, 12.031], [4.253, 8.958, 9.104], [9.634, 3.344, 5.692], [9.035, 6.769, 6.363], [1.346, 0.962, 8.554], [3.604, 4.083, 10.85], [5.739, 0.693, 12.673], [6.416, 5.857, 5.982], [0.218, 8.395, 10.102], [2.049, 9.017, 6.403], [6.644, 1.914, 10.336], [10.226, 0.905, 8.584], [7.027, 6.475, 10.036], [4.352, 7.884, 7.855], [3.193, 3.701, 6.511], [1.59, 6.398, 9.146], [7.469, 4.403, 13.311], [0.735, 9.336, 5.545], [2.993, 8.462, 10.045], [6.18, 5.39, 13.315], [9.304, 1.963, 7.75], [6.876, 1.65, 11.938], [8.743, 6.346, 7.936], [9.842, 10.011, 7.858], [3.986, 6.713, 13.84], [4.4, 3.028, 5.598], [8.137, 8.516, 11.057], [3.531, 5.275, 6.992], [4.943, 3.781, 9.982], [4.011, 5.514, 11.586], [7.236, 1.981, 5.846], [2.794, 10.474, 6.51], [9.833, 9.723, 6.258], [7.792, 6.409, 5.408], [9.86, 0.768, 11.753], [6.816, 3.015, 12.812], [3.943, 6.858, 6.618], [9.821, 0.93, 10.134], [7.516, 4.09, 9.031], [10.101, 6.998, 12.188], [2.828, 7.73, 5.805], [3.059, 2.506, 7.633], [2.815, 0.906, 7.863], [8.32, 1.022, 12.209], [2.113, 2.506, 19.917], [4.061, 7.744, 17.87], [8.827, 8.398, 19.88], [7.009, 10.205, 15.282], [0.344, 5.625, 23.162], [0.514, 2.577, 15.172], [7.127, 1.222, 16.725], [9.586, 3.619, 16.092], [2.096, 8.29, 22.057], [7.343, 5.626, 23.162], [0.034, 3.454, 17.972], [7.559, 3.822, 17.231], [7.345, 6.878, 21.578], [5.233, 0.214, 19.91], [9.094, 8.289, 22.06], [5.534, 3.039, 20.015], [7.342, 4.154, 21.774], [5.591, 3.038, 22.064], [0.343, 9.405, 21.774], [9.092, 4.478, 23.589], [7.345, 0.374, 23.168], [7.342, 1.628, 21.586], [3.573, 0.164, 18.188], [0.344, 0.373, 23.168], [5.598, 9.727, 23.589], [2.094, 4.476, 23.592], [1.834, 2.771, 13.484], [2.892, 3.994, 14.686], [7.346, 9.407, 21.771], [4.742, 5.497, 16.486], [7.356, 3.696, 19.207], [7.134, 1.668, 18.672], [5.589, 1.67, 23.54], [9.503, 9.223, 17.161], [2.092, 6.918, 23.53], [0.24, 5.488, 18.433], [5.594, 6.921, 23.532], [3.842, 5.626, 23.16], [3.986, 1.878, 19.402], [3.84, 4.153, 21.772], [9.092, 9.725, 23.592], [9.095, 1.668, 23.54], [7.418, 6.935, 19.409], [8.824, 5.47, 19.319], [0.197, 1.959, 19.403], [2.091, 1.666, 23.543], [0.024, 9.324, 18.956], [5.591, 4.48, 23.586], [4.186, 7.515, 15.734], [5.829, 8.335, 19.886], [2.184, 8.909, 19.83], [2.092, 3.036, 22.067], [0.343, 6.878, 21.577], [3.844, 6.878, 21.576], [2.096, 9.724, 23.587], [6.016, 5.444, 19.18], [9.096, 6.919, 23.534], [7.629, 7.101, 17.445], [2.195, 5.424, 18.848], [0.343, 1.626, 21.585], [4.018, 3.361, 17.93], [9.137, 7.861, 15.104], [9.092, 3.038, 22.066], [4.103, 5.33, 18.406], [3.841, 1.627, 21.585], [5.596, 8.29, 22.058], [9.32, 0.339, 19.712], [3.846, 0.373, 23.167], [3.848, 9.406, 21.773], [7.068, 9.846, 17.75], [7.278, 10.399, 19.726], [0.344, 4.153, 21.775], [10.28, 5.538, 16.488], [6.882, 5.569, 16.247], [2.062, 7.065, 15.569], [3.972, 9.186, 19.199], [7.707, 8.615, 16.158], [2.255, 5.704, 14.124], [0.845, 4.799, 13.021], [6.244, 7.531, 15.483], [8.031, 4.422, 14.837], [0.572, 7.532, 18.005], [4.303, 9.424, 15.095], [9.048, 2.977, 20.029], [0.98, 9.511, 15.544], [3.219, 1.268, 14.111], [0.781, 0.528, 18.114], [8.961, 1.622, 16.313], [4.196, 3.514, 15.957], [0.26, 0.747, 16.152], [4.854, 0.545, 14.373], [0.426, 1.724, 12.449], [5.443, 1.894, 15.672], [0.337, 7.924, 16.061]]}, "structure_after_r2SCAN": {"cell_angstrom": [10.5, 10.5, 29.0], "elements": "O O O Si O Si O Si O O O Si Si O Si O Si O O Si O O O Si Si O O O Si Si O Si O Si O Si O Si O Si O O Si O Si O O O O Si O O O O O O O O O O Si O Si O Si O O O O O Si O O O O O Hf O Hf Hf Hf Hf O O O O Hf O O Hf O O Hf O O Hf O O Hf O O O Hf O O O O Hf O Hf Hf O O O Hf O Hf O Hf O Hf O O Hf O O O O O O O O O O Hf Hf O Hf O Hf O O Hf O O Mg O Nb Nb Mg O O O O O O O O O O Mg Mg Nb O O Nb", "tags": "0001011001011100000101101101110001101010100110110100101011000011010100011111211122112121222222122211211121212212221112121112222121121121221221121111111111111111111111", "positions_angstrom": [[5.747, 2.725, 7.752], [1.735, 3.892, 5.783], [0.318, 4.396, 7.93], [6.207, 3.112, 9.258], [6.294, 5.914, 7.612], [4.87, 6.385, 12.527], [2.334, 4.164, 9.728], [0.259, 4.372, 6.302], [9.318, 0.576, 5.521], [8.501, 4.957, 12.175], [5.131, 6.697, 5.516], [9.713, 8.46, 11.359], [0.994, 4.942, 9.295], [3.115, 3.203, 11.94], [8.843, 1.992, 6.182], [10.344, 5.91, 5.899], [7.461, 5.685, 8.714], [9.013, 8.357, 6.161], [1.593, 8.544, 7.885], [6.669, 7.939, 10.674], [6.5, 4.325, 5.561], [5.737, 8.911, 9.765], [10.081, 9.771, 12.224], [5.953, 2.95, 6.163], [1.582, 8.014, 9.38], [5.738, 7.634, 11.968], [3.918, 0.04, 8.748], [10.343, 4.928, 10.434], [10.031, 5.431, 11.939], [4.257, 8.965, 9.088], [9.634, 3.344, 5.692], [9.035, 6.769, 6.363], [1.346, 0.962, 8.554], [3.582, 4.173, 10.769], [5.603, 0.778, 12.551], [6.416, 5.857, 5.982], [0.245, 8.511, 10.113], [2.049, 9.017, 6.403], [6.619, 1.905, 10.273], [10.226, 0.905, 8.584], [7.024, 6.497, 10.022], [4.352, 7.884, 7.855], [3.193, 3.701, 6.511], [1.53, 6.44, 9.192], [7.32, 4.505, 13.164], [0.735, 9.336, 5.545], [3.009, 8.47, 10.045], [5.979, 5.419, 13.232], [9.304, 1.963, 7.75], [6.802, 1.683, 11.876], [8.743, 6.346, 7.936], [9.842, 10.011, 7.858], [3.814, 6.847, 13.671], [4.4, 3.028, 5.598], [8.124, 8.583, 10.987], [3.531, 5.275, 6.992], [4.941, 3.815, 9.962], [3.951, 5.654, 11.405], [7.236, 1.981, 5.846], [2.794, 10.474, 6.51], [9.833, 9.723, 6.258], [7.792, 6.409, 5.408], [9.777, 0.81, 11.738], [6.747, 3.075, 12.706], [3.943, 6.858, 6.618], [9.778, 0.926, 10.12], [7.516, 4.09, 9.031], [10.045, 7.06, 12.119], [2.828, 7.73, 5.805], [3.059, 2.506, 7.633], [2.815, 0.906, 7.863], [8.234, 1.046, 12.195], [1.858, 2.711, 19.698], [3.825, 7.961, 17.665], [8.564, 8.617, 19.662], [6.773, 10.411, 15.079], [0.08, 5.838, 22.934], [0.38, 2.736, 15.054], [6.939, 1.421, 16.536], [9.445, 3.799, 15.908], [1.831, 8.503, 21.829], [7.079, 5.839, 22.934], [-0.174, 3.675, 17.796], [7.326, 4.025, 17.033], [7.08, 7.091, 21.35], [4.977, 0.421, 19.693], [8.829, 8.502, 21.832], [5.257, 3.256, 19.795], [7.077, 4.367, 21.546], [5.326, 3.251, 21.836], [0.078, 9.618, 21.546], [8.828, 4.691, 23.361], [7.08, 0.587, 22.94], [7.077, 1.84, 21.358], [3.314, 0.364, 17.971], [0.079, 0.586, 22.94], [5.334, 9.94, 23.361], [1.829, 4.689, 23.363], [1.725, 2.903, 13.386], [2.713, 4.173, 14.575], [7.082, 9.62, 21.543], [4.56, 5.696, 16.318], [7.099, 3.896, 18.994], [6.864, 1.871, 18.47], [5.324, 1.883, 23.312], [9.265, 9.399, 16.947], [1.827, 7.131, 23.301], [0.019, 5.704, 18.245], [5.329, 7.134, 23.304], [3.578, 5.839, 22.932], [3.725, 2.078, 19.176], [3.576, 4.366, 21.544], [8.827, 9.938, 23.364], [8.831, 1.881, 23.312], [7.179, 7.134, 19.185], [8.587, 5.688, 19.107], [-0.058, 2.159, 19.189], [1.826, 1.879, 23.314], [-0.224, 9.521, 18.749], [5.326, 4.693, 23.358], [3.982, 7.686, 15.556], [5.58, 8.55, 19.664], [1.922, 9.118, 19.617], [1.827, 3.248, 21.839], [0.079, 7.09, 21.348], [3.579, 7.091, 21.348], [1.832, 9.937, 23.359], [5.784, 5.648, 18.993], [8.831, 7.132, 23.306], [7.399, 7.3, 17.227], [1.974, 5.635, 18.655], [0.079, 1.839, 21.357], [3.779, 3.552, 17.72], [8.918, 8.031, 14.901], [8.827, 3.251, 21.838], [3.882, 5.505, 18.22], [3.576, 1.84, 21.356], [5.332, 8.503, 21.83], [9.062, 0.549, 19.482], [3.581, 0.586, 22.939], [3.584, 9.619, 21.545], [6.849, 10.043, 17.538], [7.022, 10.599, 19.51], [0.079, 4.366, 21.546], [10.096, 5.739, 16.293], [6.706, 5.761, 16.019], [1.86, 7.26, 15.369], [3.72, 9.391, 18.987], [7.487, 8.804, 15.936], [2.059, 5.861, 13.99], [0.659, 4.865, 12.962], [6.047, 7.711, 15.247], [7.919, 4.58, 14.665], [0.342, 7.731, 17.808], [4.115, 9.591, 14.966], [8.791, 3.185, 19.805], [0.773, 9.691, 15.357], [3.062, 1.402, 13.994], [0.542, 0.714, 17.925], [8.778, 1.822, 16.158], [4.063, 3.712, 15.78], [0.071, 0.924, 15.964], [4.705, 0.687, 14.241], [0.316, 1.815, 12.396], [5.263, 2.085, 15.493], [0.124, 8.109, 15.861]]}, "run_times": ["melt and quench of 2 cells with the learned potential PET-MAD, 64 runs (166 atoms): 3,460 to 5,289 s each on 4 vCPUs (AMD EPYC).", "r²SCAN relaxation, 128 runs (166 atoms): 103 to 1,461 s each on 16 vCPUs (AMD EPYC, Intel Xeon).", "HSE06 single point, 4 runs (166 atoms): 423 to 511 s each on 16 vCPUs (AMD EPYC)."]}